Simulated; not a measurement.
{"formula": "SrPdO3", "space_group": "R-3c", "property": "Bader charges", "method": {"name": "r²SCAN, with Bader's analysis of the density", "program": "our DFT code", "known_error": "In our tests on over 100 crystals, our DFT code's and VASP's mean charges of an element differed by 0.01 e in the median, and by about 0.3 e at most, in perchlorates, where our DFT code's match a calculation with all the electrons."}, "notes": ["A Bader charge is not an oxidation state: in a salt it's usually smaller, and in an alloy it also counts how the atoms share the space.", "Our own script averages the atoms' charges, and gives any maximum of the density on a bond between two like atoms of a non-metal or metalloid to those atoms."], "caution": "The crystal's structure or ground state is in some doubt; see the notes after the results.", "values": {"mean_charges_e": {"Sr": 1.63, "Pd": 1.46, "O": -1.03}, "mean_basin_volumes_Å3": {"Sr": 15.2, "Pd": 11.0, "O": 11.8}}, "structure": {"cell": {"a": 5.69, "c": 13.19}, "sites": [["Sr", "6a", 0, 0, 0.25], ["Pd", "6b", 0, 0, 0], ["O", "18e", 0.4249, 0, 0.25]], "relaxed_in": "r²SCAN", "starting_structure": "a calculated one from the Open Quantum Materials Database"}, "ground_state": {"method": "r²SCAN", "program": "our DFT code", "energy_above_hull_meV_per_atom": 55, "magnetic_order": "none"}, "notes_on_the_results": {"notes": ["The remaining notes are on the crystal's structure and ground state.", "Another structure of this formula, one from OQMD in space group C222_1, lies 46 meV per atom below the crystal.", "In r²SCAN, a gap as narrow as this crystal's is often half the real one, or less."]}, "run_times": {"this_property": ["Our DFT code, r²SCAN single point with Bader charges (10 atoms, 7×7×7 k-mesh): 15 s on 4 vCPUs (Intel Xeon)."]}}